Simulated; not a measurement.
{"material": "amorphous Si₈₅Mg₁₅ oxynitride with 50% N", "nominal_atomic_percent": {"Mg": 6.05, "N": 29.84, "O": 29.84, "Si": 34.27}, "how_its_cells_were_made": "The learned potential PET-MAD-S 1.6 cooled 6 melts of about 100 atoms (starting temperature 3900 to 4100 K) at 86 to 91 K/ps, with its pressure corrected to DFT's, to 45% of their starting temperature, and then to 300 K in a few ps. VASP, in r²SCAN+rVV10 without spin, then relaxed each glass's atoms and volume at 0 K. Springs kept the hot anions from pairing. So fast a quench leaves more disorder than a real glass has, and the composition may really crystallise or unmix.", "cell": "Number 1 of 6. One cell's values scatter about the glass's.", "atoms_in_the_cell": {"Mg": 6, "N": 30, "O": 29, "Si": 34}, "structure": {"method": "A learned potential's quench, last relaxed in r²SCAN+rVV10 by our DFT code.", "cubic_cell_side_angstrom": 10.653, "positions_angstrom": {"Mg": [[8.88, 7.48, 1.08], [6.99, 0.95, 2.61], [5.52, 3.12, 0.13], [10.13, 10.22, 1.66], [9.3, 4.3, 2.55], [0.34, 6.32, 4.32]], "N": [[8.37, 1.36, 7.58], [0.75, 7.11, 7.67], [2.35, 4.31, 7.7], [10.13, 2.01, 5.57], [6.72, 7.51, 0.47], [6.64, 10.11, 6.4], [1.36, 6.1, 2.39], [10.31, 9.98, 6.57], [7.81, 9.9, 1.32], [5.94, 4.7, 1.5], [3.5, 3.92, 2.77], [0.4, 4.08, 3.66], [3.11, 1.46, 7.17], [3.55, 8.46, 4.38], [0.86, 8.39, 5.06], [4.48, 6.53, 3.2], [7.93, 0.73, 4.79], [2.44, 5.58, 4.87], [2.44, 9.33, 6.93], [4.82, 10.27, 8.39], [0.61, 0.9, 0.61], [1.55, 7.74, 10.43], [2.68, 8.51, 1.74], [8.58, 5.31, 0.71], [8.69, 8.66, 4.76], [0.33, 5.26, 9.38], [6.49, 5.09, 6.84], [6.12, 5.64, 9.64], [2.02, 3.0, 5.34], [6.06, 7.71, 7.95]], "O": [[4.5, 3.16, 9.14], [7.22, 9.51, 9.15], [6.42, 2.47, 6.09], [4.08, 1.67, 4.25], [0.31, 1.21, 8.32], [3.01, 1.4, 1.69], [6.75, 7.19, 5.24], [8.53, 5.23, 8.51], [10.5, 8.29, 1.86], [10.2, 10.65, 3.72], [8.85, 2.26, 2.89], [2.84, 10.26, 10.27], [2.31, 2.12, 9.73], [5.9, 4.43, 4.2], [5.08, 8.95, 1.84], [4.42, 6.6, 6.15], [4.31, 3.78, 6.11], [9.61, 7.24, 9.89], [5.46, 2.03, 2.01], [9.4, 2.5, 9.84], [6.98, 3.31, 8.98], [4.25, 7.9, 10.01], [2.16, 0.25, 4.83], [9.39, 10.52, 9.94], [7.17, 1.23, 10.2], [7.53, 7.45, 2.71], [6.52, 9.65, 3.51], [0.08, 4.63, 6.38], [9.05, 5.96, 4.1]], "Si": [[2.24, 1.03, 0.3], [0.86, 5.17, 7.75], [7.35, 9.75, 4.88], [2.82, 4.33, 6.03], [4.99, 4.91, 2.84], [1.97, 4.75, 3.2], [6.95, 4.83, 8.44], [0.84, 8.63, 6.87], [1.29, 7.53, 1.55], [3.99, 2.23, 2.69], [2.91, 1.59, 5.43], [8.02, 2.1, 9.08], [3.99, 8.15, 2.72], [9.35, 1.41, 4.16], [6.13, 9.44, 7.91], [6.85, 5.73, 0.6], [7.82, 10.37, 10.35], [3.7, 6.76, 4.72], [7.23, 1.11, 6.32], [9.36, 5.52, 9.86], [5.85, 3.94, 5.74], [10.0, 0.97, 7.03], [0.53, 7.02, 9.36], [0.4, 3.41, 5.22], [5.75, 7.32, 9.65], [3.42, 10.53, 7.7], [6.69, 8.7, 1.92], [5.97, 6.7, 6.59], [10.41, 1.18, 9.88], [2.98, 8.67, 0.04], [8.04, 7.17, 4.24], [3.12, 2.82, 8.47], [10.15, 9.45, 4.92], [2.38, 9.34, 5.16]]}}, "density": {"method": "The volume that VASP's r²SCAN+rVV10 gave after the learned potential's quench.", "known_error": "It was 4% from the measured density (root mean square) in 45 oxide glasses and dense films.", "g_per_cm3": 2.73}, "thermal_conductivity": {"method": "Calculated by the harmonic theory of Allen and Feldman, in r²SCAN+rVV10 without spin, by our plane-wave PAW DFT code. That relaxed the cell's atoms again at its volume, to 0.003 eV/Å, and found its force constants by perturbation theory, at 500 eV and Γ. They were interpolated to 4×4×4 wavevectors, with the long-ranged forces of the Born charges. A mode's diffusivity sums its couplings to the others by the heat flux, and we gave that sum's delta function a Gaussian's standard deviation of 1.6 meV, which is four spacings of the lower half of the modes. The modes have Bose–Einstein statistics, and the structure is frozen at every temperature. Anharmonicity, the long free paths of sound waves, any electrons' heat and a film's interfaces are left out.", "known_error": "It usually reads low, and it failed its check on films. For about 55 bulk oxide glasses at room temperature, it gave a median 0.8 of the measured value, and 0.65 to 1.1 for eight in ten. About a quarter of those were measured as diffusivities, which we multiplied by our own heat capacities. For 19 oxide and nitride films the median was 0.8 too, but that range was 0.5 to 1.6, and it predicted the changes between one laboratory's films no better than assuming none. In–Zn and In–Ga–Zn oxides read 0.45 to 0.75, and no oxide of Hf or Zr could be checked. Other temperatures are nearly unchecked, and the cold values can be much lower still, as Si₃N₄'s was at 100 K.", "at_300_k_w_per_m_k": 1.1, "along_x_y_and_z_at_300_k_w_per_m_k": [1.08, 1.07, 1.14], "by_temperature_w_per_m_k": {"100 K": 0.467, "150 K": 0.704, "200 K": 0.877, "250 K": 1.0, "300 K": 1.1, "400 K": 1.23, "500 K": 1.31, "600 K": 1.36}}, "dielectric_response": {"method": "Perturbation theory in r²SCAN+rVV10 by our DFT code, on a shifted 2×2×2 mesh, with the ions' part from the harmonic modes at Γ. One soft mode can dominate that part in a cell.", "known_error": "These weren't themselves checked against measurements. In 356 oxide cells both constants were a median 2% above those of a method in VASP, whose static constant erred by about 25% against measured oxides. That one was 1.6 to 1.8 times too high for five of nine films with much La or Zr, and only 0.4 to 0.6 of the four highest measured constants, those of Nb₂O₅, SrTa₂O₆, LaLuO₃ and a bismuth borate.", "electronic_dielectric_constant": 3.14, "static_dielectric_constant": 7.3, "mean_born_charges_e": {"Mg": 2.14, "N": -2.2, "O": -1.89, "Si": 3.17}}, "run_times": ["r²SCAN+rVV10 relaxation, perturbation theory with a field and Allen–Feldman sums in our DFT code (99 atoms): 423 s on 16 vCPUs (AMD EPYC)."]}